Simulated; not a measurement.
{"formula": "Y4AlN3", "space_group": "P6_3/mmc", "property": "Bader charges", "method": {"name": "r²SCAN, with Bader's analysis of the density", "program": "our DFT code", "known_error": "In our tests on over 100 crystals, our DFT code's and VASP's mean charges of an element differed by 0.01 e in the median, and by about 0.3 e at most, in perchlorates, where our DFT code's match a calculation with all the electrons."}, "notes": ["Sites are numbered by element in the order of the structure's list, and are given only where an element's atoms differ by 0.05 e or more.", "A Bader charge is not an oxidation state: in a salt it's usually smaller, and in an alloy it also counts how the atoms share the space.", "Our own script averages the atoms' charges, and gives any maximum of the density on a bond between two like atoms of a non-metal or metalloid to those atoms.", "Electrons between the atoms, as in an electride, count as an atom's unless the density has a maximum there."], "structure": {"cell": {"a": 3.478, "c": 26.678}, "sites": [["Y", "4e", 0, 0, 0.1555], ["Y", "4f", "1/3", "2/3", 0.0517], ["Al", "2c", "1/3", "2/3", 0.25], ["N", "2a", 0, 0, 0], ["N", "4f", "1/3", "2/3", 0.6078]], "relaxed_in": "r²SCAN", "starting_structure": "a calculated one from the Open Quantum Materials Database"}, "values": {"mean_charges_e": {"Y": 1.81, "Al": -1.26, "N": -1.99}, "charges_of_unlike_sites_e": {"Y1": 1.72, "Y2": 1.9}, "mean_basin_volumes_Å3": {"Y": 14.4, "Al": 33.3, "N": 16.3}}, "ground_state": {"method": "r²SCAN", "program": "our DFT code", "energy_above_hull_meV_per_atom": 86, "magnetic_order": "none"}, "run_times": {"this_property": ["Our DFT code, r²SCAN single point with Bader charges (16 atoms, 392 k-points): 24 s on 4 vCPUs (AMD EPYC)."]}}